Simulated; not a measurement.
{"formula": "C3H9Cl3N2Si", "space_group": "P2_1/c", "property": "relaxed structure and formation energy", "method": {"name": "r²SCAN+rVV10", "program": "dft", "known_error": "On molecular and organic crystals with hydrogen in our tests, none with a Hubbard U, it put 14 formation energies 0.1 eV per atom below their measured enthalpies, and made volumes 5% too small, on average. Its competing phases and elements may have used any of our builds. Put on one zero, their energies agreed within 0.13 meV per atom in nine of ten, but about one magnetic run in fifty ended in another state."}, "notes": ["The hull is built from a list of measured and predicted phases of these elements, in the same method. Most of those were relaxed by a learned potential and then loosely by DFT, which in a few left the potential's cell as it was.", "The formation energy leaves out zero-point energy, which matters with so much hydrogen.", "The cohesive energy is relative to free atoms, and not to free molecules.", "An organic compound can lie far above the hull and still keep, since its bonds change only over high barriers.", "The groups are judged by their atoms' distances, and leave out bonds to metals.", "A label such as N1 counts that element's sites, in the structure's order.", "The formation energy is relative to N₂ molecules, H₂ molecules, diamond Si, graphite and Cl₂ molecules.", "Our list of phases has no other structure of this formula, so none was compared.", "In a crystal of molecules, the gap in r²SCAN+rVV10 was typically 35 to 45% narrower than by G₀W₀ in our tests."], "structure": {"cell": {"a": 7.384, "b": 11.317, "c": 10.546, "beta": 105.08}, "sites": [["N", "4e", 0.0524, 0.2372, 0.3003], ["N", "4e", 0.0857, 0.6774, 0.299], ["H", "4e", 0.0229, 0.1752, 0.0338], ["H", "4e", 0.0237, 0.1045, 0.695], ["H", "4e", 0.0655, 0.0444, 0.1324], ["H", "4e", 0.1229, 0.0862, 0.4162], ["H", "4e", 0.1616, 0.5765, 0.4675], ["H", "4e", 0.2175, 0.192, 0.6791], ["H", "4e", 0.2286, 0.1162, 0.8278], ["H", "4e", 0.278, 0.1153, 0.3154], ["H", "4e", 0.2869, 0.2039, 0.4551], ["Si", "4e", 0.286, 0.6971, 0.2562], ["C", "4e", 0.0346, 0.6154, 0.405], ["C", "4e", 0.135, 0.1637, 0.7466], ["C", "4e", 0.1929, 0.1556, 0.3751], ["Cl", "4e", 0.2846, 0.6246, 0.0779], ["Cl", "4e", 0.361, 0.63, 0.747], ["Cl", "4e", 0.4976, 0.6173, 0.3945]], "relaxed_in": "r²SCAN+rVV10", "before_relaxation": {"source": "a measured one from the Crystallography Open Database", "space_group": "P2_1/c", "cell": {"a": 7.466, "b": 11.451, "c": 10.704, "beta": 105.38}, "sites": [["N", "4e", 0.056, 0.2346, 0.3049], ["N", "4e", 0.0806, 0.6761, 0.2943], ["H", "4e", 0.021, 0.1722, 0.0485], ["H", "4e", 0.052, 0.1167, 0.709], ["H", "4e", 0.062, 0.0605, 0.129], ["H", "4e", 0.134, 0.095, 0.4152], ["H", "4e", 0.138, 0.5833, 0.4513], ["H", "4e", 0.211, 0.1901, 0.6966], ["H", "4e", 0.222, 0.1293, 0.829], ["H", "4e", 0.271, 0.1201, 0.328], ["H", "4e", 0.279, 0.1955, 0.453], ["Si", "4e", 0.2783, 0.6948, 0.255], ["C", "4e", 0.0289, 0.618, 0.4003], ["C", "4e", 0.1393, 0.1677, 0.7523], ["C", "4e", 0.1953, 0.1538, 0.3783], ["Cl", "4e", 0.2794, 0.6246, 0.0812], ["Cl", "4e", 0.3542, 0.636, 0.7475], ["Cl", "4e", 0.484, 0.615, 0.3906]]}}, "values": {"formation_energy_eV_per_atom": -0.415, "energy_above_hull_meV_per_atom": 233, "cohesive_energy_eV_per_atom": 3.89, "band_gap_eV": 4.75, "gap_is_direct": false, "least_direct_gap_eV": 4.82, "density_g_per_cm3": 1.62, "volume_Å3_per_atom": 11.82, "magnetic_order": "none", "covalent_groups_of_non_metals_per_formula_unit": {"C3H9Cl3N2Si": 1}, "dimensions_of_bonding": 0, "is_polar": false, "nearest_neighbours_Å": {"H–C": 1.09, "N–N": 1.43, "N–Si": 1.67, "Si–Cl": 2.04}, "neighbours": {"N1": "1 N at 1.43 Å and 2 C at 1.46 Å", "N2": "1 N at 1.43 Å, 1 C at 1.45 Å (N–N–C 121°) and 1 Si at 1.67 Å", "H1, H2, H3, H4, H5, H6, H7, H8 and H9": "1 C at 1.09 to 1.10 Å", "Si": "1 N at 1.67 Å and 3 Cl (1 at 2.04 and 2 at 2.05 Å) [SiNCl₃ tetrahedron, angles 106 to 114°]", "C1, C2 and C3": "3 H at 1.09 to 1.10 Å and 1 N at 1.45 to 1.46 Å", "Cl1, Cl2 and Cl3": "1 Si at 2.04 to 2.05 Å"}, "lowest_mixture_of_other_formulas": [{"formula": "NH4Cl", "space_group": "P-43m", "share_of_atoms": 0.417, "formation_energy_eV_per_atom": -0.706, "structure_is_from": "the Materials Project"}, {"formula": "CH4", "space_group": "I-43m", "share_of_atoms": 0.278, "formation_energy_eV_per_atom": -0.258, "structure_is_from": "the Materials Project"}, {"formula": "SiNCl", "space_group": "Pca2_1", "share_of_atoms": 0.125, "formation_energy_eV_per_atom": -1.423, "structure_is_from": "Alexandria"}, {"formula": "C", "share_of_atoms": 0.111}, {"formula": "SiCl4", "space_group": "P2_1/c", "share_of_atoms": 0.069, "formation_energy_eV_per_atom": -1.5, "structure_is_from": "the Materials Project"}], "energy_above_that_mixture_meV_per_atom": 233}, "measured": ["Measured at an unlisted temperature: a = 7.466 Å, b = 11.451 Å, c = 10.704 Å and β = 105.38° (Zeitschrift für Naturforschung B 64, 83, 2009; COD 7221525). The relaxed volume is 3.6% smaller. In the measured cell, the relaxed fractional coordinates put every atom but H within 0.11 Å of its measured place, and every H within 0.27 Å. A measured place of H is often rough, above all where it was found with X-rays, which hardly see H and put it too near the atom that it is bonded to.", "Measured: volume 12.25 Å³/atom (diffraction)."], "notes_on_the_results": {"notes": ["DFT reaches this structure both by itself and after a learned potential has taken the relaxation's first steps. No distortion of lower symmetry was looked for, except any that an order of spins or orbitals brings, so the crystal may be unstable against one.", "The strongest bonds, judged by their lengths, form separate H₉SiC₃N₂Cl₃ groups, and the shortest contact between those is H–H at 2.46 Å. Between atoms other than H it is C–C at 3.41 Å.", "The relaxed crystal is itself among the listed phases, one from the Materials Project, and the Materials Project or the COD lists a sample in its space group.", "No moments survive from a start with parallel spins.", "The band gap is indirect, from the zone-boundary point k = (0.5, 0, 0) to Γ. The least direct gap lies at Γ. Here k is in the reciprocal axes of the conventional cell."]}, "run_times": {"relaxation_and_ground_state": ["The learned potential PET-MAD, first guess at the structure, which DFT may not use (72 atoms): 19 s on 4 vCPUs (Intel Xeon).", "r²SCAN+rVV10 single point, 2 runs (72 atoms, 12 k-points, spin-polarised): 14 to 25 s each on 16 vCPUs (Intel Xeon).", "r²SCAN+rVV10 relaxation, 3 runs (72 atoms): from 28 s (48 k-points, 2 steps) to 84 s (12 k-points, 13 steps) on 16 vCPUs (Intel Xeon), summing to 2.6 min.", "r²SCAN+rVV10 single point with band energies, 2 runs (72 atoms, 12 k-points): 21 s (bands at 24 k-points) and 43 s (bands at 54 k-points) on 16 vCPUs.", "Together these used 70 vCPU-minutes."]}}